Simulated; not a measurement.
{"formula": "Zr4CoCu", "space_group": "P4/mcc", "property": "altermagnetism and spin splitting", "method": {"name": "r²SCAN", "program": "dft", "known_error": "Its classing of a given order agreed with a second analysis for all 137 antiferromagnets in our tests, so it is as sure as the calculated order and structure."}, "notes": ["In the calculated order, spins are opposed in half of the Co–Co pairs at 2.68 Å. The real crystal's pattern can be another.", "The remaining notes are on the crystal's structure and ground state.", "r²SCAN puts the magnetic metals Cr, Fe and Co too low in energy beside many of their compounds, so one that has been made can seem unstable, most of all where that element is among its competing phases."], "caution": "The crystal's structure or ground state is in some doubt; see the notes after the results.", "structure": {"cell": {"a": 6.472, "c": 5.36}, "sites": [["Zr", "8m", 0.1564, 0.3257, 0], ["Co", "2a", 0, 0, 0.25], ["Cu", "2c", 0.5, 0.5, 0.25]], "relaxed_in": "r²SCAN", "starting_structure": "a calculated one from the Alexandria database"}, "values": {"is_altermagnet": false, "largest_spin_moment_within_a_sphere_μB": 0.2}, "ground_state": {"method": "r²SCAN", "program": "dft", "energy_above_hull_meV_per_atom": 29, "magnetic_order": "antiferromagnetic", "kind_of_order_is_decided_in_this_method": false}, "notes_on_the_results": {"notes": ["It isn't an altermagnet, since a translation takes one spin's atoms to the other's, which makes the two spins' bands the same at every k-point. None of the orders that were searched is one.", "The remaining notes are on the crystal's structure and ground state.", "The magnetic order is undecided, since the lowest states are too close to rank with confidence. DFT often gives a metal weak moments that the real one lacks, so this one's may not be real."]}}